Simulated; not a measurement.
{"formula": "V2FeRh3", "space_group": "Cmmm", "property": "Bader charges", "method": {"name": "r²SCAN, with Bader's analysis of the density", "program": "our DFT code", "known_error": "In our tests on over 100 crystals, our DFT code's and VASP's mean charges of an element differed by 0.01 e in the median, and by about 0.3 e at most, in perchlorates, where our DFT code's match a calculation with all the electrons."}, "notes": ["Sites are numbered by element in the order of the structure's list, and are given only where an element's atoms differ by 0.05 e or more.", "A Bader charge is not an oxidation state: in a salt it's usually smaller, and in an alloy it also counts how the atoms share the space.", "Our own script averages the atoms' charges, and gives any maximum of the density on a bond between two like atoms of a non-metal or metalloid to those atoms.", "Electrons between the atoms, as in an electride, count as an atom's unless the density has a maximum there.", "The remaining notes are on the crystal's structure and ground state.", "r²SCAN can give a metal moments that are too large, or that the real one lacks, and can choose the wrong order."], "values": {"mean_charges_e": {"V": 1.15, "Fe": 0.36, "Rh": -0.88}, "charges_of_unlike_sites_e": {"Rh1": -0.81, "Rh2": -0.92}, "mean_basin_volumes_Å3": {"V": 9.6, "Fe": 11.0, "Rh": 16.6}}, "structure": {"cell": {"a": 3.846, "b": 11.604, "c": 3.59}, "sites": [["V", "4i", 0, 0.3378, 0], ["Fe", "2a", 0, 0, 0], ["Rh", "2c", 0.5, 0, 0.5], ["Rh", "4j", 0, 0.1667, 0.5]], "relaxed_in": "r²SCAN", "starting_structure": "a calculated one from the Alexandria database"}, "ground_state": {"method": "r²SCAN", "program": "our DFT code", "energy_above_hull_meV_per_atom": 0, "magnetic_order": "ferrimagnetic"}, "run_times": {"this_property": ["Our DFT code, r²SCAN single point with Bader charges (6 atoms, 1,080 k-points, spin-polarised): 81 s on 4 vCPUs (AMD EPYC)."]}}